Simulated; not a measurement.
{"formula": "Rb2Ni(H2P2O7)2·2H2O", "space_group": "P-1", "property": "orbital make-up of the electronic states", "method": {"name": "r²SCAN+U (U = 2.4 eV on Ni), with Löwdin's projections of the states", "program": "our DFT code", "known_error": "In our tests on eleven compounds of Cr to Ni, VASP's U, which acts on other orbitals than our DFT code's, gave the d states 1 to 9 points more of the valence edge, in one made the lowest empty state another band's, and moved the d states' centre up by up to 0.4 eV and the anion's p down by up to 0.6 in the five where those were compared, while another choice of orbitals often changes a share by 10 to 60% of itself."}, "notes": ["Our DFT code projects the states on free atoms' orbitals, made orthogonal by Löwdin's method, and our own script averages over energy, so counts and shares are approximate.", "A shell's centre is the mean energy of the middle 80% of its filled states, over all its element's atoms, and its marks are the means around their 10% and 90% points. Its count includes its share of the bonds, so a formally empty shell has one too.", "What a shell has below the lowest energy that is counted, as in the 2s bands of N, O and F, is left out, so its count can be short.", "Energies are from the valence-band top, and states are counted down to −12 eV, or −17 for Rb 4p. A shell may have gaps between its marks, so its centre is a mean and needn't be a level. Weight in a distant band can pull a mark far out, and the centre too.", "The U lowers the filled states of the shell that it acts on and raises the empty ones, so these figures depend on its size.", "The shares of the highest filled and the lowest empty state are means over any states that are degenerate with them. Those within 0.3 eV can differ, since a flatter band nearby can outweigh that state.", "The rest of the states lies in shells that aren't named, such as most elements' outer s, or in no orbital, as between the atoms. Most metals' empty p shells aren't projected on, so their neighbours' counts and shares take in part of that weight.", "These states are calculated without spin–orbit coupling, which would split Rb 4p.", "The remaining notes are on the crystal's structure and ground state.", "In our tests on oxides of divalent Mn or Ni, the gap in r²SCAN with a U was mostly too narrow, by up to 1.8 eV.", "r²SCAN+U can choose the wrong magnetic order, or give one to a crystal that really has none."], "caution": "The crystal's structure or ground state is in some doubt; see the notes after the results.", "structure": {"cell": {"a": 6.935, "b": 7.334, "c": 7.705, "alpha": 81.6, "beta": 70.6, "gamma": 85.56}, "sites": [["Rb", "2i", 0.4041, 0.7805, 0.2071], ["Ni", "1a", 0, 0, 0], ["H", "2i", 0.1159, 0.3198, 0.7957], ["H", "2i", 0.1184, 0.1838, 0.6535], ["H", "2i", 0.2363, 0.466, 0.0452], ["H", "2i", 0.4202, 0.233, 0.4196], ["P", "2i", 0.1517, 0.2326, 0.2604], ["P", "2i", 0.2635, 0.6974, 0.7443], ["O", "2i", 0.0513, 0.2115, 0.7808], ["O", "2i", 0.0899, 0.7332, 0.6444], ["O", "2i", 0.1878, 0.1151, 0.1075], ["O", "2i", 0.2301, 0.155, 0.4166], ["O", "2i", 0.2447, 0.4267, 0.1758], ["O", "2i", 0.2379, 0.504, 0.8464], ["O", "2i", 0.2548, 0.8481, 0.8595], ["O", "2i", 0.4566, 0.7088, 0.5675]], "relaxed_in": "r²SCAN+U (U = 2.4 eV on Ni)", "starting_structure": "a calculated one from the Materials Project"}, "values": {"filled_shells": {"Rb 4p": {"electrons_per_atom": 6.0, "centre_eV": -8.27, "lower_mark_eV": -8.4, "upper_mark_eV": -7.9}, "Ni 3d": {"electrons_per_atom": 8.2, "centre_eV": -1.61, "lower_mark_eV": -4.4, "upper_mark_eV": -0.1}, "H 1s": {"electrons_per_atom": 0.4, "centre_eV": -7.2, "lower_mark_eV": -9.1, "upper_mark_eV": -4.2}, "P 3p": {"electrons_per_atom": 1.1, "centre_eV": -5.48, "lower_mark_eV": -9.1, "upper_mark_eV": -2.3}, "O 2p": {"electrons_per_atom": 5.0, "centre_eV": -3.16, "lower_mark_eV": -7.4, "upper_mark_eV": -0.7}}, "shares_within_0.3_eV_of_the_valence_band_top_percent": {"O 2p": 62, "Ni 3d": 35, "P 3p": 1, "the rest": 2}, "shares_within_0.3_eV_of_the_conduction_band_bottom_percent": {"Ni 3d": 86, "O 2p": 7, "P 3p": 2, "the rest": 5}, "shares_of_the_highest_filled_state_percent": {"O 2p": 63, "Ni 3d": 34, "the rest": 2}, "shares_of_the_lowest_empty_state_percent": {"Ni 3d": 85, "O 2p": 6, "P 3p": 3, "H 1s": 1, "the rest": 5}, "other_spins_edge_below_the_valence_band_top_eV": 0.0, "other_spins_edge_above_the_conduction_band_bottom_eV": 0.62, "top_and_bottom_have_opposite_spins": false}, "ground_state": {"method": "r²SCAN+U", "program": "our DFT code", "energy_above_hull_meV_per_atom": 0, "magnetic_order": "ferromagnetic", "kind_of_order_is_decided_in_this_method": false}, "notes_on_the_results": {"notes": ["The highest energy at which Rb 4p holds most of the states is −8.12 eV, with no empty range between that and the next filled states.", "The remaining notes are on the crystal's structure and ground state.", "The magnetic order is undecided, since the lowest states are too close to rank with confidence.", "The gap depends on the order: in r²SCAN+U and on the same k-points, another state, with opposed spins and no net moment, has a gap that is 0.05 eV wider."]}, "run_times": {"this_property": ["Our DFT code, r²SCAN+U single point with density of states (31 atoms, 4×4×4 k-mesh, 576-point k-mesh for the density of states, spin-polarised): 3.9 min on 16 vCPUs (AMD EPYC)."]}}